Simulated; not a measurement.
{"formula": "Mn2SiF8", "space_group": "C2/m", "property": "refractive index and optical absorption", "method": {"name": "r²SCAN+U by independent particles, moved to HSE06's gap, without excitons, local fields, phonons or spin–orbit coupling", "program": "dft", "known_error": "We have no test on magnets, and in our tests on 54 other crystals with direct gaps over 1.2 eV, it missed the refractive index measured below the gap by 3% on average."}, "notes": ["In a magnet one shift for all transitions is crude, and those within an ion's own shell, which colour many such crystals, are missing.", "The onsets share the error of HSE06's gap. We have no test on such salts of divalent manganese, and in our tests on ten ionic halides without moments, to which it gave 4 to 6 eV, HSE06 was 1.1 to 2.6 eV narrower than the measured band gap.", "The remaining notes are on the crystal's structure and ground state.", "In our tests on five chlorides and bromides, the gap in r²SCAN with a U was up to 1.5 eV too narrow. We have tested no fluoride, whose gap may be several eV too narrow.", "r²SCAN+U can choose the wrong magnetic order, or give one to a crystal that really has none."], "caution": "The crystal's structure or ground state is in some doubt; see the notes after the results.", "values": {"refractive_index_at_long_wavelengths": 1.48, "electronic_permittivity": 2.19, "refractive_index_at_589_nm": 1.49, "refractive_index_at_589_nm_by_polarisation": {"along b": 1.47, "at 40° from a": 1.49, "at 23° from c": 1.49}, "birefringence_at_long_wavelengths": 0.018, "birefringence_at_589_nm": 0.02, "abbe_number": 95, "onset_of_direct_absorption_at_1_per_μm_eV": 7.18, "onset_above_band_gap_eV": 1.08, "onset_of_direct_absorption_at_10_per_μm_eV": 8.17, "direct_absorption_at_589_nm_per_μm": 0, "efficiency_of_an_ideal_solar_cell_0.5_μm_thick_by_direct_absorption_percent": 0.0}, "structure": {"cell": {"a": 8.738, "b": 6.752, "c": 4.301, "beta": 107.3}, "sites": [["Mn", "4i", 0.3448, 0, 0.6579], ["Si", "2a", 0, 0, 0], ["F", "4i", 0.1212, 0, 0.768], ["F", "4i", 0.4058, 0, 0.2051], ["F", "8j", 0.1187, 0.1771, 0.2405]], "relaxed_in": "r²SCAN+U (U = 1.7 eV on Mn)", "starting_structure": "a calculated one from the Alexandria database"}, "ground_state": {"method": "r²SCAN+U", "program": "dft", "energy_above_hull_meV_per_atom": 43, "magnetic_order": "antiferromagnetic"}, "notes_on_the_results": {"notes": ["Every transition is moved up by 1.15 eV, which makes the least direct gap 6.19 eV, as in HSE06. The band gap in HSE06 is 6.10 eV, and without phonons nothing is absorbed between the two.", "The transition across r²SCAN+U's least direct gap is forbidden or nearly so: its Kane energy 2|p|²/m is under 0.01 eV. The first transition at that point whose mean Kane energy is 1 eV or more lies 2.45 eV higher.", "Direct absorption that is under 1 per μm, but can still matter in a thick piece, begins at the least direct gap of 6.19 eV.", "Some polarisation reaches 1 per μm at 7.14 eV, and at 7.39 eV all of them do, a spread of 0.25 eV. The first polarisation lies at 35° from a and the last at 38° from a, 73° apart.", "Up to 13 eV, the mean ε₂, smoothed by 0.1 eV, has peaks of 0.42 at 8.3 eV, 1.6 at 10.5 eV and 1.4 at 12.6 eV.", "The remaining notes are on the crystal's structure and ground state.", "The crystal's relaxation moved far from the starting structure."]}, "run_times": {"this_property": ["HSE06 single point with band energies (22 atoms, 3×3×3 k-mesh, bands at 5 k-points, spin-polarised): 40 s on 16 vCPUs (AMD EPYC).", "r²SCAN+U single point with independent-particle optics, 2 runs (22 atoms, 180 k-points, spin-polarised): 54 s (1 k-point for the optics, 58 empty bands) and 15 min (77 empty bands, k·p interpolation between the k-points) on 16 vCPUs (AMD EPYC).", "Together these used 4.4 vCPU-hours."]}}